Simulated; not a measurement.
{"formula": "TiMn2B4", "space_group": "Immm", "property": "orbital make-up of the electronic states", "method": {"name": "r²SCAN, with Löwdin's projections of the states", "program": "our DFT code", "known_error": "In our tests on 61 crystals, our DFT code and VASP agreed within 0.05 eV on a centre and 1 point on a share nine times in ten, but another choice of orbitals often changes a share by 10 to 60% of itself, and typically moves a centre by 0.1 eV, or by 0.3 for an early metal's d and 0.7 for a metal's p."}, "notes": ["Our DFT code projects the states on free atoms' orbitals, made orthogonal by Löwdin's method, and our own script averages over energy, so counts and shares are approximate.", "A shell's centre is the mean energy of the middle 80% of its filled states, over all its element's atoms, and its marks are the means around their 10% and 90% points. Its count includes its share of the bonds, so a formally empty shell has one too.", "Energies are from the Fermi level, and states are counted down to −12 eV, or −17 for Ti 3d and B 2p. A shell may have gaps between its marks, so its centre is a mean and needn't be a level. Weight in a distant band can pull a mark far out, and the centre too.", "Densities of states are of both spins, and are converged to about 5%, except beside narrow peaks and in dips. Those at the Fermi level are averaged over about 0.1 eV, so beside a steep edge they take in its tail.", "The rest of the states lies in shells that aren't named, such as most elements' outer s, or in no orbital, as between the atoms. Most metals' empty p shells aren't projected on, so their neighbours' counts and shares take in part of that weight.", "The remaining notes are on the crystal's structure and ground state.", "r²SCAN can give a metal moments that are too large, or that the real one lacks, and can choose the wrong order."], "values": {"filled_shells": {"Ti 3d": {"electrons_per_atom": 2.9, "centre_eV": -3.16, "lower_mark_eV": -8.4, "upper_mark_eV": -0.6}, "Mn 3d": {"electrons_per_atom": 5.7, "centre_eV": -2.53, "lower_mark_eV": -5.2, "upper_mark_eV": -0.7}, "B 2p": {"electrons_per_atom": 2.6, "centre_eV": -4.98, "lower_mark_eV": -9.6, "upper_mark_eV": -2.1}}, "states_at_the_fermi_level_per_eV_per_atom": 0.26, "mean_states_per_eV_per_atom_in_ranges_from_the_fermi_level": {"−1.5 to 0 eV": 0.48, "−0.3 to 0 eV": 0.27, "0 to 0.3 eV": 0.26, "0 to 1.5 eV": 0.32}, "shares_at_the_fermi_level_percent": {"Mn 3d": 56, "Ti 3d": 25, "B 2p": 15, "the rest": 4}, "states_at_the_fermi_level_per_eV_per_atom_of_its_element": {"Ti 3d": 0.47, "Mn 3d": 0.52, "B 2p": 0.071}}, "structure": {"cell": {"a": 2.978, "b": 3.111, "c": 12.845}, "sites": [["Ti", "2a", 0, 0, 0], ["Mn", "4j", 0.5, 0, 0.1874], ["B", "4i", 0, 0, 0.4313], ["B", "4j", 0.5, 0, 0.3573]], "relaxed_in": "r²SCAN", "starting_structure": "a calculated one, made by putting other elements into a structure from the Materials Project or the Crystallography Open Database and relaxing it with the learned potential PET-OMat"}, "ground_state": {"method": "r²SCAN", "program": "our DFT code", "energy_above_hull_meV_per_atom": 31, "magnetic_order": "ferromagnetic"}, "notes_on_the_results": {"notes": ["Within 1.5 eV of the Fermi level the density of states, per eV and atom and averaged over about 0.1 eV, is highest (0.74) at the lower end of that range. Within 1.5 eV of the Fermi level it is lowest (0.21) at +0.40 eV."]}, "run_times": {"this_property": ["Our DFT code, r²SCAN single point with density of states (7 atoms, 12×12×12 k-mesh, 23×23×23 k-mesh for the density of states, spin-polarised): 46 s on 16 vCPUs (AMD EPYC)."]}}